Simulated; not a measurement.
{"formula": "C6H14Mo2N2O8S4Zn", "space_group": "P2_1", "property": "electric field gradients and quadrupole couplings", "method": {"name": "r²SCAN+rVV10", "program": "dft", "known_error": "In our tests on 74 crystals, 83 quadrupole couplings of various elements lay typically 10% from the measured ones, and within 25% four times in five, though small ones can be far off."}, "notes": ["The gradients are for atoms at rest. Vzz is the tensor's principal value of largest size. A coupling is the size of eQVzz/h, for the isotope's tabulated quadrupole moment Q (Stone, IAEA, INDC(NDS)-0833, 2021). A site's number counts its element's sites in the structure's order.", "Our tests had no ²H, and no ¹⁴N in a molecule. Where water or a CH₃, NH₃ or NH₄ group turns, a measured coupling is an average, and can be far smaller.", "The remaining notes are on the crystal's structure and ground state.", "The gap in r²SCAN+rVV10 is typically 20 to 30% too narrow, by our tests."], "caution": "Some of these results are doubtful; see the notes after them.", "structure": {"cell": {"a": 8.618, "b": 10.259, "c": 9.826, "beta": 108.42}, "sites": [["N", "2a", 0.0172, 0.0015, 0.4853], ["N", "2a", 0.1753, 0.1599, 0.9953], ["H", "2a", 0.0536, 0.4534, 0.7378], ["H", "2a", 0.0796, 0.5645, 0.5354], ["H", "2a", 0.1168, 0.0576, 0.4901], ["H", "2a", 0.1002, 0.0822, 0.992], ["H", "2a", 0.136, 0.7604, 0.3052], ["H", "2a", 0.1632, 0.1853, 0.8916], ["H", "2a", 0.2389, 0.9083, 0.3682], ["H", "2a", 0.3372, 0.3313, 0.4799], ["H", "2a", 0.3439, 0.1351, 0.6538], ["H", "2a", 0.3774, 0.0305, 0.0257], ["H", "2a", 0.4152, 0.7116, 0.8959], ["H", "2a", 0.4296, 0.1261, 0.5328], ["H", "2a", 0.4429, 0.2395, 0.9313], ["H", "2a", 0.4774, 0.4202, 0.581], ["Zn", "2a", 0.4653, 0.8904, 0.6582], ["Mo", "2a", 0.0571, 0.8885, 0.6927], ["Mo", "2a", 0.1124, 0.3304, 0.1116], ["C", "2a", 0.0102, 0.4066, 0.6327], ["C", "2a", 0.1356, 0.3091, 0.6164], ["C", "2a", 0.1512, 0.8381, 0.384], ["C", "2a", 0.3466, 0.122, 0.0678], ["C", "2a", 0.3705, 0.1107, 0.2273], ["C", "2a", 0.4567, 0.2306, 0.045], ["O", "2a", 0, 0.3995, 0.9555], ["O", "2a", 0.135, 0.2925, 0.4867], ["O", "2a", 0.2192, 0.9809, 0.7826], ["O", "2a", 0.2265, 0.2484, 0.7198], ["O", "2a", 0.2855, 0.1907, 0.2737], ["O", "2a", 0.3899, 0.0748, 0.5977], ["O", "2a", 0.4547, 0.3493, 0.5085], ["O", "2a", 0.4738, 0.0341, 0.3021], ["S", "2a", 0.0799, 0.7015, 0.8297], ["S", "2a", 0.1633, 0.5019, 0.2749], ["S", "2a", 0.229, 0.7646, 0.5641], ["S", "2a", 0.3957, 0.3882, 0.1018]], "relaxed_in": "r²SCAN+rVV10", "starting_structure": "a measured one from the Crystallography Open Database"}, "values": {"sites": {"N1": {"Vzz_1e21_V_per_m2": -5.05, "asymmetry": 0.53, "Vzz_axis": "at 64° to the line to its nearest atom, an H", "isotope": "14N", "quadrupole_coupling_size_MHz": 2.49, "highest_NQR_line_MHz": 2.2}, "N2": {"Vzz_1e21_V_per_m2": -4.96, "asymmetry": 0.55, "Vzz_axis": "at 65° to the line to its nearest atom, an H", "isotope": "14N", "quadrupole_coupling_size_MHz": 2.45, "highest_NQR_line_MHz": 2.18}, "H1": {"Vzz_1e21_V_per_m2": 2.58, "asymmetry": 0.03, "isotope": "2H", "quadrupole_coupling_size_MHz": 0.178, "highest_NQR_line_MHz": 0.135}, "H2": {"Vzz_1e21_V_per_m2": 3.15, "asymmetry": 0.1, "isotope": "2H", "quadrupole_coupling_size_MHz": 0.218, "highest_NQR_line_MHz": 0.169}, "H3": {"Vzz_1e21_V_per_m2": 3.26, "asymmetry": 0.1, "isotope": "2H", "quadrupole_coupling_size_MHz": 0.226, "highest_NQR_line_MHz": 0.175}, "H4": {"Vzz_1e21_V_per_m2": 3.31, "asymmetry": 0.08, "isotope": "2H", "quadrupole_coupling_size_MHz": 0.229, "highest_NQR_line_MHz": 0.176}, "H5": {"Vzz_1e21_V_per_m2": 2.71, "asymmetry": 0.02, "isotope": "2H", "quadrupole_coupling_size_MHz": 0.188, "highest_NQR_line_MHz": 0.141}, "H6": {"Vzz_1e21_V_per_m2": 3.1, "asymmetry": 0.1, "isotope": "2H", "quadrupole_coupling_size_MHz": 0.214, "highest_NQR_line_MHz": 0.166}, "H7": {"Vzz_1e21_V_per_m2": 2.72, "asymmetry": 0.04, "isotope": "2H", "quadrupole_coupling_size_MHz": 0.188, "highest_NQR_line_MHz": 0.143}, "H8": {"Vzz_1e21_V_per_m2": 3.47, "asymmetry": 0.1, "isotope": "2H", "quadrupole_coupling_size_MHz": 0.24, "highest_NQR_line_MHz": 0.186}, "H9": {"Vzz_1e21_V_per_m2": 3.01, "asymmetry": 0.14, "isotope": "2H", "quadrupole_coupling_size_MHz": 0.208, "highest_NQR_line_MHz": 0.163}, "H10": {"Vzz_1e21_V_per_m2": 2.65, "asymmetry": 0.04, "isotope": "2H", "quadrupole_coupling_size_MHz": 0.183, "highest_NQR_line_MHz": 0.139}, "H11": {"Vzz_1e21_V_per_m2": 2.71, "asymmetry": 0.02, "isotope": "2H", "quadrupole_coupling_size_MHz": 0.187, "highest_NQR_line_MHz": 0.141}, "H12": {"Vzz_1e21_V_per_m2": 4.03, "asymmetry": 0.13, "isotope": "2H", "quadrupole_coupling_size_MHz": 0.278, "highest_NQR_line_MHz": 0.217}, "H13": {"Vzz_1e21_V_per_m2": 2.71, "asymmetry": 0.03, "isotope": "2H", "quadrupole_coupling_size_MHz": 0.187, "highest_NQR_line_MHz": 0.142}, "H14": {"Vzz_1e21_V_per_m2": 2.88, "asymmetry": 0.15, "isotope": "2H", "quadrupole_coupling_size_MHz": 0.199, "highest_NQR_line_MHz": 0.157}, "Zn": {"Vzz_1e21_V_per_m2": -5.38, "asymmetry": 0.52, "isotope": "67Zn", "quadrupole_coupling_size_MHz": 15.9, "highest_NQR_line_MHz": 4.54}, "Mo1": {"Vzz_1e21_V_per_m2": 6.36, "asymmetry": 0.55, "isotope": "95Mo", "quadrupole_coupling_size_MHz": 3.38, "highest_NQR_line_MHz": 0.964}, "Mo2": {"Vzz_1e21_V_per_m2": 8.51, "asymmetry": 0.46, "isotope": "95Mo", "quadrupole_coupling_size_MHz": 4.53, "highest_NQR_line_MHz": 1.31}, "C1": {"Vzz_1e21_V_per_m2": 2.72, "asymmetry": 0.47}, "C2": {"Vzz_1e21_V_per_m2": 3.88, "asymmetry": 0.51}, "C3": {"Vzz_1e21_V_per_m2": 2.75, "asymmetry": 0.55}, "C4": {"Vzz_1e21_V_per_m2": 2.69, "asymmetry": 0.35}, "C5": {"Vzz_1e21_V_per_m2": 3.74, "asymmetry": 0.43}, "C6": {"Vzz_1e21_V_per_m2": 2.85, "asymmetry": 0.55}, "O1": {"Vzz_1e21_V_per_m2": -4.47, "asymmetry": 0.12, "isotope": "17O", "quadrupole_coupling_size_MHz": 2.76, "highest_NQR_line_MHz": 0.827}, "O2": {"Vzz_1e21_V_per_m2": 9.87, "asymmetry": 1.0, "isotope": "17O", "quadrupole_coupling_size_MHz": 6.11, "highest_NQR_line_MHz": 1.62}, "O3": {"Vzz_1e21_V_per_m2": -4.83, "asymmetry": 0.28, "isotope": "17O", "quadrupole_coupling_size_MHz": 2.99, "highest_NQR_line_MHz": 0.883}, "O4": {"Vzz_1e21_V_per_m2": -12.7, "asymmetry": 0.33, "isotope": "17O", "quadrupole_coupling_size_MHz": 7.87, "highest_NQR_line_MHz": 2.31}, "O5": {"Vzz_1e21_V_per_m2": -9.64, "asymmetry": 0.99, "isotope": "17O", "quadrupole_coupling_size_MHz": 5.96, "highest_NQR_line_MHz": 1.58}, "O6": {"Vzz_1e21_V_per_m2": -15.1, "asymmetry": 0.6, "isotope": "17O", "quadrupole_coupling_size_MHz": 9.33, "highest_NQR_line_MHz": 2.64}, "O7": {"Vzz_1e21_V_per_m2": -11.9, "asymmetry": 0.73, "isotope": "17O", "quadrupole_coupling_size_MHz": 7.36, "highest_NQR_line_MHz": 2.04}, "O8": {"Vzz_1e21_V_per_m2": -14.0, "asymmetry": 0.42, "isotope": "17O", "quadrupole_coupling_size_MHz": 8.65, "highest_NQR_line_MHz": 2.51}, "S1": {"Vzz_1e21_V_per_m2": -6.78, "asymmetry": 0.99, "isotope": "33S", "quadrupole_coupling_size_MHz": 11.4, "highest_NQR_line_MHz": 6.55}, "S2": {"Vzz_1e21_V_per_m2": 6.29, "asymmetry": 0.9, "isotope": "33S", "quadrupole_coupling_size_MHz": 10.6, "highest_NQR_line_MHz": 5.95}, "S3": {"Vzz_1e21_V_per_m2": 17.1, "asymmetry": 0.34, "isotope": "33S", "quadrupole_coupling_size_MHz": 28.7, "highest_NQR_line_MHz": 14.6}, "S4": {"Vzz_1e21_V_per_m2": 15.7, "asymmetry": 0.48, "isotope": "33S", "quadrupole_coupling_size_MHz": 26.4, "highest_NQR_line_MHz": 13.7}}}, "ground_state": {"method": "r²SCAN+rVV10", "program": "dft", "energy_above_hull_meV_per_atom": 136, "magnetic_order": "none"}, "notes_on_the_results": {"notes": ["By Löwdin's projections, N1's p orbital along the axis of Vzz holds 1.59 electrons, and the two across it 1.29 each on average; N2's p orbital along the axis of Vzz holds 1.58 electrons, and the two across it 1.29 each on average. These counts move charge from anions to cations, so they compare only between sites with like neighbours, and to about 0.03 electron. In our tests such counts followed large changes of a gradient, but not always those of about 10%.", "Where the asymmetry is near 1, Vzz's sign and axis say little."]}, "run_times": {"this_property": ["r²SCAN+rVV10 single point with electric field gradients (74 atoms, 48 k-points): 68 s on 16 vCPUs (AMD EPYC).", "r²SCAN+rVV10 single point (74 atoms, 48 k-points): 89 s on 16 vCPUs (AMD EPYC).", "Together these used 42 vCPU-minutes."]}}